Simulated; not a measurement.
{"formula": "Bi2VO5", "space_group": "Ama2", "property": "electric field gradients and quadrupole couplings", "method": {"name": "r²SCAN+U (U = 1 eV on V)", "program": "dft", "known_error": "In our tests on 74 crystals, none a known magnet or with a U, 83 quadrupole couplings lay typically 10% from the measured ones, but small ones can be far off, and in four salts with nearly degenerate d orbitals Fe's Mössbauer splittings were mostly 1.6 to 3 times too large."}, "notes": ["The gradients are for atoms at rest. Vzz is the tensor's principal value of largest size. A coupling is the size of eQVzz/h, for the isotope's tabulated quadrupole moment Q (Stone, IAEA, INDC(NDS)-0833, 2021, and for Bi arXiv:2503.19488). A site's number counts its element's sites in the structure's order. The gradients are calculated with harder PAW data than usual, which can change the gradients at elements other than Bi by about a tenth.", "Spin–orbit coupling is left out, which can move the gradients at and beside Bi. In our tests it moved some heavy elements' by next to nothing, and Bi's in Bi₂Se₃ by over half.", "The gradients are those of the magnetic state, whose order, uneven filling of the orbitals or slight distortion can give a site a gradient or an asymmetry that the structure's symmetry forbids. Where it makes a site's atoms differ, the largest is given. An NQR line leaves out the hyperfine field of that order, which would split it.", "The remaining notes are on the crystal's structure and ground state.", "r²SCAN+U can choose the wrong magnetic order, or give one to a crystal that really has none.", "A U can give moments to a compound with one d electron that really has none, as it does the metal SrVO₃, and VO₂, whose ions really pair.", "With a U, an order of the d orbitals can distort a crystal far more than it really does."], "caution": "Some of these results are doubtful; see the notes after them.", "values": {"sites": {"Bi1": {"Vzz_1e21_V_per_m2": -39.6, "asymmetry": 0.06, "Vzz_axis": "at 56° to its shortest bond (to O)", "isotope": "209Bi", "quadrupole_coupling_size_MHz": 404, "highest_NQR_line_MHz": 67.3}, "Bi2": {"Vzz_1e21_V_per_m2": -33.4, "asymmetry": 0.15, "Vzz_axis": "at 51° to its shortest bond (to O)", "isotope": "209Bi", "quadrupole_coupling_size_MHz": 341, "highest_NQR_line_MHz": 56.7}, "Bi3": {"Vzz_1e21_V_per_m2": -10.5, "asymmetry": 0.51, "Vzz_axis": "at 39° to its shortest bond (to O)", "isotope": "209Bi", "quadrupole_coupling_size_MHz": 107, "highest_NQR_line_MHz": 17.4}, "Bi4": {"Vzz_1e21_V_per_m2": 23.9, "asymmetry": 0.59, "Vzz_axis": "along a", "isotope": "209Bi", "quadrupole_coupling_size_MHz": 244, "highest_NQR_line_MHz": 39.5}, "Bi5": {"Vzz_1e21_V_per_m2": -38.3, "asymmetry": 0.69, "Vzz_axis": "at 38° to its shortest bond (to O)", "isotope": "209Bi", "quadrupole_coupling_size_MHz": 391, "highest_NQR_line_MHz": 62.6}, "Bi6": {"Vzz_1e21_V_per_m2": -45.2, "asymmetry": 0.78, "Vzz_axis": "at 39° to its shortest bond (to O)", "isotope": "209Bi", "quadrupole_coupling_size_MHz": 461, "highest_NQR_line_MHz": 72.9}, "V1": {"Vzz_1e21_V_per_m2": 10.6, "asymmetry": 0.08, "isotope": "51V", "quadrupole_coupling_size_MHz": 13.3, "highest_NQR_line_MHz": 2.85}, "V2": {"Vzz_1e21_V_per_m2": 3.04, "asymmetry": 0.57, "isotope": "51V", "quadrupole_coupling_size_MHz": 3.82, "highest_NQR_line_MHz": 0.791}, "V3": {"Vzz_1e21_V_per_m2": 10.0, "asymmetry": 0.05, "isotope": "51V", "quadrupole_coupling_size_MHz": 12.6, "highest_NQR_line_MHz": 2.7}, "O1": {"Vzz_1e21_V_per_m2": 2.67, "asymmetry": 0.38, "isotope": "17O", "quadrupole_coupling_size_MHz": 1.65, "highest_NQR_line_MHz": 0.483}, "O2": {"Vzz_1e21_V_per_m2": -1.39, "asymmetry": 0.82, "isotope": "17O", "quadrupole_coupling_size_MHz": 0.861, "highest_NQR_line_MHz": 0.234}, "O3": {"Vzz_1e21_V_per_m2": 4.23, "asymmetry": 0.75, "isotope": "17O", "quadrupole_coupling_size_MHz": 2.62, "highest_NQR_line_MHz": 0.721}, "O4": {"Vzz_1e21_V_per_m2": 5.93, "asymmetry": 0.77, "isotope": "17O", "quadrupole_coupling_size_MHz": 3.67, "highest_NQR_line_MHz": 1.01}, "O5": {"Vzz_1e21_V_per_m2": 5.75, "asymmetry": 0.6, "isotope": "17O", "quadrupole_coupling_size_MHz": 3.56, "highest_NQR_line_MHz": 1.01}, "O6": {"Vzz_1e21_V_per_m2": 4.42, "asymmetry": 0.89, "isotope": "17O", "quadrupole_coupling_size_MHz": 2.74, "highest_NQR_line_MHz": 0.736}, "O7": {"Vzz_1e21_V_per_m2": -0.69, "asymmetry": 0.54, "isotope": "17O", "quadrupole_coupling_size_MHz": 0.43, "highest_NQR_line_MHz": 0.123}, "O8": {"Vzz_1e21_V_per_m2": -0.41, "asymmetry": 0.05, "isotope": "17O", "quadrupole_coupling_size_MHz": 0.254, "highest_NQR_line_MHz": 0.076}, "O9": {"Vzz_1e21_V_per_m2": -4.1, "asymmetry": 0.57, "isotope": "17O", "quadrupole_coupling_size_MHz": 2.53, "highest_NQR_line_MHz": 0.72}, "O10": {"Vzz_1e21_V_per_m2": -5.44, "asymmetry": 0.64, "isotope": "17O", "quadrupole_coupling_size_MHz": 3.37, "highest_NQR_line_MHz": 0.945}, "O11": {"Vzz_1e21_V_per_m2": -3.92, "asymmetry": 0.75, "isotope": "17O", "quadrupole_coupling_size_MHz": 2.43, "highest_NQR_line_MHz": 0.669}, "O12": {"Vzz_1e21_V_per_m2": -4.13, "asymmetry": 0.58, "isotope": "17O", "quadrupole_coupling_size_MHz": 2.56, "highest_NQR_line_MHz": 0.725}}}, "structure": {"cell": {"a": 5.407, "b": 15.204, "c": 16.37}, "sites": [["Bi", "4b", 0.25, 0.0754, 0], ["Bi", "4b", 0.25, 0.0792, 0.3237], ["Bi", "4b", 0.25, 0.1043, 0.6643], ["Bi", "4b", 0.25, 0.412, 0.6656], ["Bi", "4b", 0.25, 0.4143, 0.3231], ["Bi", "4b", 0.25, 0.4181, 0.9978], ["V", "4b", 0.25, 0.2494, 0.4999], ["V", "4b", 0.25, 0.2525, 0.8414], ["V", "4b", 0.25, 0.2641, 0.1622], ["O", "4a", 0, 0, 0.0823], ["O", "4a", 0, 0, 0.2404], ["O", "4a", 0, 0, 0.4023], ["O", "4a", 0, 0, 0.5685], ["O", "4a", 0, 0, 0.7539], ["O", "4a", 0, 0, 0.9208], ["O", "4b", 0.25, 0.1542, 0.1646], ["O", "4b", 0.25, 0.3552, 0.5173], ["O", "4b", 0.25, 0.3567, 0.7985], ["O", "8c", 0.0032, 0.1979, 0.577], ["O", "8c", 0.0026, 0.2452, 0.4102], ["O", "8c", 0.0073, 0.3059, 0.2413]], "relaxed_in": "r²SCAN+U (U = 1 eV on V)", "starting_structure": "a calculated one from the Materials Project"}, "ground_state": {"method": "r²SCAN+U", "program": "dft", "energy_above_hull_meV_per_atom": 112, "magnetic_order": "ferromagnetic", "kind_of_order_is_decided_in_this_method": false}, "notes_on_the_results": {"notes": ["By Löwdin's projections, Bi1's p orbital along the axis of Vzz holds 0.68 electrons, and the two across it 0.52 each on average; Bi5's p orbital along the axis of Vzz holds 0.61 electrons, and the two across it 0.53 each on average; Bi6's p orbital along the axis of Vzz holds 0.62 electrons, and the two across it 0.53 each on average. These counts move charge from anions to cations, so they compare only between sites with like neighbours, and to about 0.03 electron. In our tests an imbalance of under 0.2 electron followed the gradient poorly.", "Where the asymmetry is near 1, Vzz's sign and axis say little.", "The remaining notes are on the crystal's structure and ground state.", "The crystal's relaxation began in space group Cmcm with 48 atoms in the primitive cell, and didn't keep that symmetry.", "The magnetic order is undecided, since an order that lay near or below parallel spins in rougher runs has no final run on this structure.", "The electrons with a U may settle in several states, and this is the lowest that a search found in this cell.", "The ground state's band edges weren't searched for again with spin–orbit coupling, so its gap with that may be too wide."]}, "run_times": {"this_property": ["r²SCAN+U single point with electric field gradients (48 atoms, 64 k-points, spin-polarised, 800 eV cutoff): 9.5 min on 16 vCPUs (AMD EPYC).", "r²SCAN+U single point (48 atoms, 64 k-points, spin-polarised): 3.1 min on 16 vCPUs (AMD EPYC).", "Together these used 3.4 vCPU-hours."]}}